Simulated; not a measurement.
{"formula": "YNi2Si", "space_group": "P6_3/mmc", "property": "optical response and colour of a metal", "method": {"name": "r²SCAN", "program": "dft", "known_error": "In our tests on 21 metals, its reflectance near 633 nm missed the measured one by 4 percentage points in the median, but by 19 to 28 in copper, TiN and AuAl₂, and in an earlier test by 38 in VN."}, "notes": ["The spectrum is that of independent particles, without local fields or spin–orbit coupling. The free electrons' damping isn't calculated, but taken as 0.1 eV. The transitions between bands are smeared by 0.1 eV, and their lifetimes, which would smooth peaks and dips, are left out.", "A reflectance is a flat surface's at normal incidence, and the colour is that of its mirror reflection in daylight. They and ε are means over polarisations. The film is free-standing and has that mean ε, and the sunlight is AM1.5G. The sphere is far smaller than the wavelength, and a value for a range is a mean over photon energy.", "The lowest plasmon is taken as the first energy at which ε₁ rises through zero with an ε₂ under 2, or under 5 if that zero is sharp. The strongest peak of energy loss can lie far higher. Over 8 eV ε₁ often grazes zero, so the plasmon can be many eV wide, and another zero could have counted. Its energy hasn't been tested against measurement."], "structure": {"cell": {"a": 3.965, "c": 9.258}, "sites": [["Y", "2c", "1/3", "2/3", 0.25], ["Ni", "4f", "1/3", "2/3", 0.5526], ["Si", "2a", 0, 0, 0]], "relaxed_in": "r²SCAN", "starting_structure": "a calculated one from the Alexandria database"}, "values": {"unscreened_plasma_energy_of_free_electrons_eV": 5.42, "least_unscreened_plasma_energy_over_polarisations_eV": 4.12, "polarisation_of_plasmon_and_onset": "across c", "lowest_plasmon_eV": 15.11, "interband_onset_eV": null, "reflectance_percent": {"450 nm": 41, "550 nm": 52, "633 nm": 53, "650 nm": 52}, "permittivity_at_633_nm": {"ε1": -3.0, "ε2": 15}, "interband_ε2": {"0.5 eV": 66, "0.75 eV": 25, "1 eV": 12, "1.25 eV": 7.9, "1.5 eV": 10, "2 eV": 14, "3 eV": 7.8, "5 eV": 7.1}, "plasmonic_quality_−ε1/ε2_at_633_nm": 0.2, "colour_CIELAB": {"L*": 77, "a*": -2, "b*": 11, "C*": 11}, "sunlight_absorbed_by_an_opaque_piece_percent": 40, "daylight_through_a_10_nm_film_percent": 36, "width_of_hyperbolic_range_eV": 0.0, "absorption_of_a_small_sphere_in_water_um2_per_um3": {"400 to 700 nm": 25, "700 to 1350 nm": 8.4}, "mean_interband_ε2_from_800_to_2500_nm": 19}, "ground_state": {"method": "r²SCAN", "program": "dft", "energy_above_hull_meV_per_atom": 0, "magnetic_order": "none"}, "notes_on_the_results": {"notes": ["The free electrons' plasma energy is 5.42 eV (6.0 across c and 4.1 along c). The plasmon is given for light polarised across c, where the crystal conducts best. That polarisation's ε₁ first rises through zero at 3.60 eV, but with an ε₂ of 5.9 that is too damped to count as a plasmon. The lowest zero that is sharp, or has little loss, is the plasmon at 15.11 eV.", "Up to 8 eV, the mean ε₂ of the transitions between bands has local peaks of 14 at 1.9 eV and 7.6 at 4.7 eV. For light polarised across c, the ε₂ of the transitions between bands is already over 1 at 0.3 eV, the lowest energy that is looked at, so no onset is given. A clear window, in which it stays under 1 just above the plasmon, is looked for only where the plasmon lies under 5 eV.", "Between 0.5 and 5 eV, a small sphere of it in water absorbs with its most prominent peak at 3.80 eV, where its cross-section for each volume is 45 μm² per μm³ and ε is 0.88 + 5.0i for the polarisation that absorbs most. The sphere's plasmon needs ε₁ near −3.5 and a small ε₂.", "From 2.52 eV to 3.59 eV, ε₁ is negative for one polarisation and positive for another, and that is the widest of several such stretches. But to count as hyperbolic it has to be larger in size than ε₂ in both, and no such range is 0.05 eV wide. Within that stretch it comes nearest at 2.70 eV, where ε is −2.3 + 8.4i across c and 2.1 + 7.3i along c."]}, "run_times": {"this_property": ["r²SCAN single point with independent-particle optics (8 atoms, 605 k-points, 121 bands, k·p interpolation between the k-points): 1.7 min on 4 vCPUs (AMD EPYC)."]}}